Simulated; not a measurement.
{"formula": "TiCo3", "space_group": "Pm-3m", "property": "lattice thermal conductivity", "of": {"temperature_K": 300}, "method": {"name": "harmonic phonons by finite displacements in r²SCAN", "program": "Our DFT code for the forces and phonopy 4.13 for the interpolation, with our own scripts for the force constants and sums", "known_error": "In our tests of r²SCAN, 11 of 136 crystals with a measured structure had an imaginary mode, and in 7 crystals whose lowest mode was at 20i to 73i cm⁻¹, VASP's lay within 9 cm⁻¹ of it."}, "notes": ["The electrons are smeared by 0.15 eV, which weakens any anomaly that comes from the Fermi surface.", "The k-points can move a metal's low modes far: in our tests a denser mesh raised one by half in one metal, and made a large imaginary one real in another.", "The spectrum is that of this magnetic state, and weak moments that the real metal lacks could hide an instability.", "The remaining notes are on the crystal's structure and ground state.", "r²SCAN puts the magnetic metals Cr, Fe and Co too low in energy beside many of their compounds, so one that has been made can seem unstable, most of all where that element is among its competing phases.", "r²SCAN can give a metal moments that are too large, or that the real one lacks, and can choose the wrong order."], "caution": "Some of these results are doubtful; see the notes after them.", "structure": {"cell": {"a": 3.587}, "sites": [["Ti", "1a", 0, 0, 0], ["Co", "3c", 0, 0.5, 0.5]], "relaxed_in": "r²SCAN", "starting_structure": "a measured one from the Crystallography Open Database"}, "values": {"conductivity_W_per_m_K": null}, "ground_state": {"method": "r²SCAN", "program": "our DFT code", "energy_above_hull_meV_per_atom": 44, "magnetic_order": "ferrimagnetic"}, "notes_on_the_results": {"notes": ["No conductivity was calculated, since the Boltzmann equation needs every phonon to be real.", "The imaginary modes weren't calculated again with more k-points, although too few can make one where the bands are steep.", "There are imaginary modes at 1 of the 4 wavevectors that were calculated. The lowest calculated mode is 55i cm⁻¹ at X. It has 90% of its kinetic energy on Ti, and moves the atoms mostly along the wavevector. Ti moves furthest. So in r²SCAN the crystal would distort at 0 K, but that functional can invent such a mode in a magnetic metal. In our test it gave a stable ferromagnet (hcp Co) a mode of about 250i cm⁻¹ in two codes, where PBEsol has a real one at 266 cm⁻¹.", "The remaining notes are on the crystal's structure and ground state.", "Learned potentials relaxed some other structures of this formula and put them higher, and DFT didn't calculate them, so one may still be lower."]}, "run_times": {"this_property": ["Our DFT code, r²SCAN single point (4 atoms, 3,456 k-points, spin-polarised): 10 s on 4 vCPUs (AMD EPYC).", "Our DFT code, r²SCAN single point, 6 runs (spin-polarised): from 40 s (4 atoms, 3,456 k-points) to 2.1 min (8 atoms, 1,728 k-points) on 16 vCPUs (AMD EPYC), summing to 7.3 min.", "phonopy, phonon spectrum and thermal properties from given force constants (4 atoms): 2 s on 4 vCPUs (AMD EPYC).", "phonopy, phonon density of states from given force constants (4 atoms): 2 s on 4 vCPUs (AMD EPYC).", "Together these used 2.0 vCPU-hours."]}}